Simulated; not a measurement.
{"formula": "SrNpTiO6", "space_group": "P-31c", "property": "refractive index and optical absorption", "method": {"name": "r²SCAN by independent particles, moved to HSE06's gap, without excitons, local fields, phonons or spin–orbit coupling", "program": "dft", "known_error": "We have no test on magnets, and in our tests on 54 other crystals with direct gaps over 1.2 eV, it missed the refractive index measured below the gap by 3% on average."}, "notes": ["In a magnet one shift for all transitions is crude, and those within an ion's own shell, which colour many such crystals, are missing. With Np, spin–orbit coupling could lower the edge by anything from almost nothing to about 1.2 eV, and no value from this spectrum is corrected for that. If p, d or f levels of Np form a band edge, spin–orbit coupling mixes them, which can brighten a weak or forbidden transition, though not one that parity forbids, and can shrink the spread between polarisations. r²SCAN misplaces the f levels of Np, so the transitions from or to them are unreliable.", "Spin–orbit coupling, which is left out, splits a partly filled f shell, and may change the gap and this spectrum markedly.", "The onsets share the error of HSE06's gap. We have no test on such magnets, and in our tests on four magnetic dioxides of actinides HSE06 missed the measured gap by 0.3 eV on average.", "The remaining notes are on the crystal's structure and ground state.", "A partly filled 5f shell has several states in r²SCAN, and a calculation can end in one that is up to 0.1 eV per atom above the lowest, with another gap and another ranking of the magnetic orders.", "The ground state's moments on neptunium are the spins alone, without the orbital moments that spin–orbit coupling brings. The real moments on neptunium, and their order, may be quite different, or they may vanish.", "r²SCAN puts the filled 5f levels of neptunium too high and the empty ones too low, so the real gap may be much wider than r²SCAN's, as it was by 1.5 to 2 eV in our tests of three dioxides.", "With spin–orbit coupling a gap in r²SCAN is usually too narrow, so it needn't be nearer the real one than the gap without.", "r²SCAN can choose the wrong magnetic order, or give one to a crystal that really has none."], "caution": "Some of these results are doubtful; see the notes after them.", "values": {"refractive_index_at_long_wavelengths": 2.04, "electronic_permittivity": 4.16, "refractive_index_at_589_nm": 2.1, "refractive_index_at_589_nm_by_polarisation": {"across c": 2.18, "along c": 1.93}, "birefringence_at_long_wavelengths": 0.22, "birefringence_at_589_nm": 0.247, "abbe_number": 26, "onset_of_direct_absorption_at_1_per_μm_eV": 3.96, "onset_above_band_gap_eV": 0.34, "onset_of_direct_absorption_at_10_per_μm_eV": 4.89, "direct_absorption_at_589_nm_per_μm": 0, "efficiency_of_an_ideal_solar_cell_0.5_μm_thick_by_direct_absorption_percent": 0.1}, "structure": {"cell": {"a": 5.408, "c": 10.494}, "sites": [["Sr", "2b", 0, 0, 0], ["Np", "2c", "1/3", "2/3", 0.25], ["Ti", "2d", "2/3", "1/3", 0.25], ["O", "12i", 0.0122, 0.3799, 0.6477]], "relaxed_in": "r²SCAN", "starting_structure": "a calculated one from the Alexandria database"}, "ground_state": {"method": "r²SCAN", "program": "dft", "energy_above_hull_meV_per_atom": 37, "magnetic_order": "ferromagnetic", "kind_of_order_is_decided_in_this_method": false}, "notes_on_the_results": {"notes": ["Every transition is moved up by 1.84 eV, which makes the least direct gap 3.78 eV, as in HSE06. The band gap in HSE06 is 3.62 eV, and without phonons nothing is absorbed between the two.", "The transition across r²SCAN's least direct gap, at M, is forbidden or nearly so: its Kane energy 2|p|²/m is under 0.01 eV. The first transition at that point whose mean Kane energy is 1 eV or more lies 1.88 eV higher.", "Some polarisation reaches 1 per μm at 3.93 eV, but from 4.27 to 4.75 eV none does, and only at 4.83 eV do they all. By axis, it is first reached at 4.76 eV across c and 3.93 eV along c. In between, the strongest absorption falls back to 0.01 per μm, at 4.12 eV.", "Up to 11 eV, the mean ε₂, smoothed by 0.1 eV, has 5 peaks, of which the lowest in energy and the most prominent are 5.0 at 5.8 eV, 5.7 at 6.7 eV, 4.7 at 9.2 eV and 4.9 at 9.9 eV.", "A weaker band lies below the main absorption, and the onset at 1 per μm may be either's.", "The remaining notes are on the crystal's structure and ground state.", "The magnetic order is undecided, since the lowest states are too close to rank with confidence."]}, "run_times": {"this_property": ["HSE06 single point, 2 runs (18 atoms, 32 k-points, spin-polarised): 91 s to 2.2 min each on 16 vCPUs (Intel Xeon).", "PBEsol+U single point, 2 runs (18 atoms, 12 k-points, spin-polarised): 12 to 15 s each on 4 vCPUs (Intel Xeon).", "PBEsol+U search for the lowest filling of the orbitals (18 atoms, 12 k-points, spin-polarised, light settings): 1.7 min on 4 vCPUs (Intel Xeon).", "r²SCAN single point with independent-particle optics, 2 runs (18 atoms, 196 k-points, spin-polarised): 35 s (1 k-point for the optics, 71 empty bands) and 8.3 min (101 empty bands, k·p interpolation between the k-points) on 16 vCPUs (Intel Xeon).", "Together these used 3.5 vCPU-hours."]}}